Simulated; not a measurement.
{"formula": "Rb2TlCaBr5", "space_group": "P4/mmm", "property": "refractive index and optical absorption", "method": {"name": "r²SCAN+rVV10 by independent particles, moved to HSE06's gap, without excitons, local fields, phonons or spin–orbit coupling", "program": "dft", "known_error": "In our tests on 54 crystals with direct gaps over 1.2 eV, it missed the refractive index measured below the gap by 3% on average, while Abbe numbers were about a quarter too high, and absorption near the edge was often only half the measured."}, "notes": ["If p, d or f levels of Tl form a band edge, spin–orbit coupling mixes them, which can shrink the spread between polarisations.", "The onsets share the error of HSE06's gap. In our tests on ten halides of Tl or Pb, HSE06 without spin–orbit coupling missed the measured gap by 0.3 eV on average, either way.", "In our tests on five halides of Tl or Pb, HSE06's gap with the coupling was 0.4 to 1.0 eV narrower than the measured one.", "The remaining notes are on the crystal's structure and ground state.", "Without spin–orbit coupling, the gap in r²SCAN+rVV10 of a halide of Tl or Pb is typically about 10% too narrow.", "With spin–orbit coupling a gap in r²SCAN+rVV10 is usually too narrow, so it needn't be nearer the real one than the gap without."], "caution": "Some of these results are doubtful; see the notes after them.", "values": {"refractive_index_at_long_wavelengths": 1.73, "electronic_permittivity": 3.0, "refractive_index_at_589_nm": 1.78, "refractive_index_at_589_nm_by_polarisation": {"across c": 1.76, "along c": 1.8}, "birefringence_at_long_wavelengths": 0.037, "birefringence_at_589_nm": 0.037, "abbe_number": 23, "onset_of_direct_absorption_at_1_per_μm_eV": 4.22, "onset_above_band_gap_eV": 0.02, "onset_of_direct_absorption_at_10_per_μm_eV": 4.64, "direct_absorption_at_589_nm_per_μm": 0, "efficiency_of_an_ideal_solar_cell_0.5_μm_thick_by_direct_absorption_percent": 0.0}, "structure": {"cell": {"a": 5.436, "c": 12.03}, "sites": [["Rb", "2g", 0, 0, 0.285], ["Tl", "1c", 0.5, 0.5, 0], ["Ca", "1d", 0.5, 0.5, 0.5], ["Br", "1a", 0, 0, 0], ["Br", "2e", 0, 0.5, 0.5], ["Br", "2h", 0.5, 0.5, 0.2615]], "relaxed_in": "r²SCAN+rVV10", "starting_structure": "a calculated one from the Alexandria database"}, "ground_state": {"method": "r²SCAN+rVV10", "program": "dft", "energy_above_hull_meV_per_atom": 89, "magnetic_order": "none"}, "notes_on_the_results": {"notes": ["Every transition is moved up by 0.57 eV, which makes the least direct gap 4.20 eV, as in HSE06. That is also its band gap.", "The transition across r²SCAN+rVV10's least direct gap, at R, is allowed: its Kane energy 2|p|²/m is 1.00 eV, as a mean over polarisations (1.5 across c and 0.00 along c).", "Some polarisation reaches 1 per μm at 4.21 eV, and at 4.76 eV all of them do, a spread of 0.55 eV. By axis, it is first reached at 4.21 eV across c and 4.76 eV along c.", "Up to 11 eV, the mean ε₂, smoothed by 0.1 eV, has peaks of 1.7 at 4.9 eV, 3.5 at 6.7 eV, 3.2 at 8.4 eV and 3.9 at 9.6 eV.", "Spin–orbit coupling, which is left out, narrows the least direct gap by 0.33 eV, and may move the onsets by as much."]}, "run_times": {"this_property": ["HSE06 single point with band energies (9 atoms, 16 k-points, bands at 2 k-points): 13 s on 16 vCPUs (Intel Xeon).", "r²SCAN+rVV10 single point with independent-particle optics (9 atoms, 75 k-points, 103 bands, k·p interpolation between the k-points): 93 s on 4 vCPUs (Intel Xeon).", "r²SCAN+rVV10 single point with independent-particle optics (9 atoms, 75 k-points, 1 k-point for the optics, 33 empty bands): 29 s on 4 vCPUs (Intel Xeon).", "Together these used 12 vCPU-minutes."]}}